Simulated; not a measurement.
{"formula": "RbBe2CrF8", "space_group": "R-3", "property": "band gap", "method": {"name": "HSE06, without phonons or spin–orbit coupling", "program": "dft", "known_error": "In our tests on 44 magnetic insulators of 3d metals, HSE06 missed the measured gap, mostly an edge of absorption, by 0.7 eV on average, and was usually too wide."}, "notes": ["Excitations within a partly filled d shell can absorb light far below this gap.", "Coordinates of k are in the reciprocal axes of the conventional cell.", "The remaining notes are on the crystal's structure and ground state.", "r²SCAN+U can choose the wrong magnetic order, or give one to a crystal that really has none."], "caution": "The crystal's structure or ground state is in some doubt; see the notes after the results.", "structure": {"cell": {"a": 4.778, "c": 24.465}, "sites": [["Rb", "3a", 0, 0, 0], ["Be", "6c", 0, 0, 0.236], ["Cr", "3b", 0, 0, 0.5], ["F", "6c", 0, 0, 0.2966], ["F", "18f", 0.0099, 0.3782, 0.8795]], "relaxed_in": "r²SCAN+U (U = 1 eV on Cr)", "starting_structure": "a calculated one from the Alexandria database"}, "values": {"band_gap_eV": 6.05, "gap_type": "direct", "valence_top_at": "zone-boundary point k = (0, 0.5, 1)", "conduction_bottom_at": "zone-boundary point k = (0, 0.5, 1)", "least_direct_gap_eV": 6.05, "sizes_of_the_largest_moments_within_atomic_spheres_μB": {"Cr": 2.44}}, "ground_state": {"method": "r²SCAN+U", "program": "dft", "energy_above_hull_meV_per_atom": 6, "band_gap_eV": 4.25, "magnetic_order": "ferromagnetic", "kind_of_order_is_decided_in_this_method": false}, "notes_on_the_results": {"notes": ["Both edges belong to the majority spin.", "The valence bands are as high at the zone-boundary point k = (0.5, 0, 0.5), to within 0.01 eV.", "The remaining notes are on the crystal's structure and ground state.", "The magnetic order is undecided, since the lowest states are too close to rank with confidence."]}, "run_times": {"this_property": ["HSE06 single point (12 atoms, 32 k-points, spin-polarised): 16 s on 16 vCPUs (Intel Xeon)."]}}